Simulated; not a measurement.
{"formula": "Mn3O2(BO3)", "space_group": "P2/m", "property": "effective masses", "method": {"name": "r²SCAN+U without spin–orbit coupling or phonons, as the bare bands' conductivity masses, averaged over each edge's carriers at 300 K", "program": "The DFT code and BoltzTraP2 26.3.1"}, "notes": ["A carrier's mass is the harmonic mean over directions.", "The distance to the next band is the least at one k-point, among the states within 0.1 eV of the edge.", "The moments are held in their order, which a real crystal may have lost at 300 K. Another order, even of nearly the same energy, can halve or double a heavy mass.", "Values are capped at 50 mₑ. A heavier mass is only rough, and the interpolation's noise can make it far too light.", "These masses can depend strongly on the U, and with the same U two codes differed by a quarter in one of our tests. Real carriers in such a crystal may hop as small polarons, which are left out.", "The remaining notes are on the crystal's structure and ground state.", "In our tests on oxides of divalent Mn or Ni, the gap in r²SCAN with a U was mostly too narrow, by up to 1.8 eV.", "r²SCAN+U can choose the wrong magnetic order, or give one to a crystal that really has none."], "caution": "Some of these results are doubtful; see the notes after them.", "values": {"electron_mass_mₑ": 0.33, "electron_masses_by_direction_mₑ": {"along b": 0.14, "along a": 0.53, "normal to the ab plane": "over 50"}, "electron_density_of_states_mass_mₑ": 0.87, "effective_density_of_conduction_states_at_300_K_per_cm3": 2e+19, "distance_to_the_next_conduction_band_of_its_spin_eV": 0.88, "hole_mass_mₑ": 12, "hole_masses_by_direction_mₑ": {"at 17° from the normal to the ab plane": 11, "along b": 11, "at 17° from a": 17}, "hole_density_of_states_mass_mₑ": 12, "effective_density_of_valence_states_at_300_K_per_cm3": 1e+21, "distance_to_the_next_valence_band_of_its_spin_eV": 0.0}, "structure": {"cell": {"a": 5.571, "b": 3.028, "c": 11.077, "beta": 96.07}, "sites": [["Mn", "1a", 0, 0, 0], ["Mn", "1c", 0, 0, 0.5], ["Mn", "1d", 0.5, 0, 0], ["Mn", "1h", 0.5, 0.5, 0.5], ["Mn", "2n", 0.2118, 0.5, 0.769], ["B", "2m", 0.2946, 0, 0.259], ["O", "2m", 0.0668, 0, 0.1935], ["O", "2m", 0.3125, 0, 0.3835], ["O", "2m", 0.4991, 0, 0.8006], ["O", "2n", 0.1699, 0.5, 0.5842], ["O", "2n", 0.2589, 0.5, 0.9744]], "relaxed_in": "r²SCAN+U (U = 1.7 eV on Mn)", "starting_structure": "a guess, made by putting other elements into another crystal's structure, and relaxing or resizing it with learned potentials"}, "ground_state": {"method": "r²SCAN+U", "program": "dft", "energy_above_hull_meV_per_atom": 1, "magnetic_order": "antiferromagnetic"}, "notes_on_the_results": {"notes": ["Electrons: 0.14 mₑ along b, 0.53 along a and 150 normal to the ab plane, with a harmonic mean of 0.33. Their density-of-states mass, with all bands and valleys, is 0.87 mₑ. At the edge's own wavevector, the next band of its spin lies 0.97 eV higher. Among the states within 0.1 eV of the edge, that vertical distance falls to about 0.88 eV.", "HSE06 puts a band edge in another valley, so the masses may differ from these.", "The gap of these bands, 0.13 eV, is well under HSE06's, 0.99, but HSE06 can overstate the gaps of such compounds, so either may be the nearer.", "The real crystal may be a metal, without these band edges.", "The magnetic cell is twice as large as the crystal's primitive cell. That folds the bands, so the next band can be the same one, brought from another wavevector.", "The remaining notes are on the crystal's structure and ground state.", "In its magnetic order, a distortion shifts atoms by up to 0.06 Å, which is averaged out in the structure that is given."], "on_the_method": {"known_error": "We have no test on magnets or on bands as narrow as its holes', whose masses depend strongly on the functional and the U, and whose real carriers often hop as small polarons."}}, "run_times": {"this_property": ["r²SCAN+U single point with band energies, 6 runs (36 atoms, 108 k-points, spin-polarised): from 57 s (bands at 48 k-points) to 4.8 min (bands at 320 k-points) on 16 vCPUs (AMD EPYC), summing to 22 min.", "BoltzTraP2, band interpolation and Boltzmann transport (36 atoms, 14 bands, 815 irreducible k-points): 23 s on 4 vCPUs (AMD EPYC).", "Together these used 6.0 vCPU-hours."]}}